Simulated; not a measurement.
{"formula": "YCuSe2", "space_group": "P1", "property": "band gap", "method": {"name": "HSE06, without phonons or spin–orbit coupling, but for the values that name the coupling", "program": "dft", "known_error": "In our tests on 80 compounds of Cu or Ag, HSE06 missed the measured gap by 0.35 eV on average, and was usually too narrow."}, "notes": ["Coordinates of k are in the reciprocal axes of the conventional cell."], "caution": "The crystal's structure or ground state is in some doubt; see the notes after the results.", "values": {"band_gap_eV": 1.52, "gap_type": "indirect", "valence_top_at": "Γ", "conduction_bottom_at": "zone-boundary point k = (0, 0, 0.5)", "least_direct_gap_eV": 1.83, "least_direct_gap_at": "Γ", "band_gap_with_spin_orbit_eV": 1.49}, "structure": {"cell": {"a": 5.725, "b": 5.729, "c": 7.041, "alpha": 111.76, "beta": 113.81, "gamma": 90.73}, "sites": [["Y", "1a", 0, 0, 0], ["Y", "1a", 0.2425, 0.7352, 0.5023], ["Cu", "1a", 0.5624, 0.0423, 0.3705], ["Cu", "1a", 0.5679, 0.3037, 0.867], ["Se", "1a", 0.0061, 0.5066, 0.0196], ["Se", "1a", 0.2456, 0.2298, 0.4907], ["Se", "1a", 0.4958, 0.9825, 0.9912], ["Se", "1a", 0.7534, 0.7447, 0.5186]], "relaxed_in": "r²SCAN", "starting_structure": "a calculated one from the Alexandria database"}, "ground_state": {"method": "r²SCAN", "program": "dft", "energy_above_hull_meV_per_atom": 80, "band_gap_eV": 0.94, "magnetic_order": "none"}, "notes_on_the_results": {"notes": ["The gap with spin–orbit coupling is HSE06's, less the 0.03 eV that the coupling takes from the gap in r²SCAN on this structure.", "The remaining notes are on the crystal's structure and ground state.", "Another structure of this formula, one built by analogy with a form of CuScSe₂, in space group C2/m, lies 77 meV per atom below the crystal."]}, "run_times": {"this_property": ["HSE06 single point with band energies (8 atoms, 100 k-points, bands at 4 k-points): 60 s on 16 vCPUs (Intel Xeon).", "r²SCAN+SOC single point with band energies (8 atoms, 4×4×4 k-mesh, with a search for the band edges over many further k-points): 67 s on 16 vCPUs (Intel Xeon).", "Together these used 34 vCPU-minutes.", "Of these, the runs added for a study of the band edges with spin–orbit coupling (methods run: r²SCAN+SOC) used 18 vCPU-minutes.", "A calculation may also rest on runs that weren't added for it."]}}